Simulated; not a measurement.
{"formula": "SrAuScTe3", "space_group": "P2_1/m", "property": "Seebeck coefficient against doping and temperature", "of": {"carriers": "holes"}, "method": {"name": "Boltzmann equation at a constant relaxation time, on r²SCAN's bands with spin–orbit coupling and without rVV10", "program": "The DFT code and BoltzTraP2 26.3.1", "known_error": "In our tests on 18 doped crystals with gaps under 1 eV in r²SCAN, it missed 76 measured coefficients by 24 μV/K in the median, and nine in ten by under 100. Our checks add no k-points between the lines that a note describes, so a value can occasionally be off by several times what they show, above all where many bands cross near an edge, as in a supercell."}, "notes": ["The undoped values hang on the gap, and the coefficient above all on the assumption that electrons and holes have the same relaxation time. At 300 K they hold only for a perfect crystal, since a real one's defects can outnumber so few carriers.", "Each mass is that of one parabolic band with as many holes and the same conductivity or Seebeck coefficient. Those are of the holes alone, and count the undoped crystal's own among them.", "The values without an axis are for grains of all orientations side by side. In so low a symmetry the axes are the conductivity's principal ones, which are found anew at each doping and temperature.", "While one sign of carrier conducts, the coefficient depends on how the relaxation time changes with energy, and not on its length. The second set of values has scattering in proportion to the density of states, which in doped crystals missed measurements by more, nearly always falling short, and sometimes had the wrong sign.", "The highest power factor is sought among the dopings of 10¹⁷ to 10²¹ per cm³ that give the coefficient the carriers' own sign, and leave the Fermi level within 0.5 eV of the gap.", "Doping only moves the Fermi level in the static crystal's bands, which is crude at 10²¹ per cm³. Phonon drag and polarons are left out, and whether the crystal can be so doped or so heated isn't calculated.", "The remaining notes are on the crystal's structure and ground state.", "Without spin–orbit coupling, a narrow gap in r²SCAN+rVV10 of a compound of Sb, Te, Hg or Tl can be too wide as well as too narrow.", "With spin–orbit coupling a gap in r²SCAN+rVV10 is usually too narrow, so it needn't be nearer the real one than the gap without."], "caution": "Some of these results are doubtful; see the notes after them.", "values": {"net_doping_per_cm3": [1e+18, 1e+19, 1e+20, 1e+21], "seebeck_coefficient_microvolt_per_K": {"300 K": [361, 184, 63, 20], "600 K": [99, 240, 120, 41], "900 K": [27, 111, 162, 62]}, "seebeck_coefficient_with_scattering_by_density_of_states_microvolt_per_K": {"300 K": [301, 125, 18, 0], "600 K": [127, 180, 50, -4], "900 K": [49, 96, 82, -3]}, "seebeck_coefficient_by_axis_microvolt_per_K": {"best conducting": {"300 K": [364, 184, 62, 14], "600 K": [206, 256, 119, 33], "900 K": [123, 181, 161, 55]}, "second": {"300 K": [356, 187, 68, 31], "600 K": [-140, 206, 131, 56], "900 K": [-158, -55, 173, 76]}, "third": {"300 K": [349, 187, 63, 29], "600 K": [100, 187, 113, 53], "900 K": [50, 94, 141, 76]}}, "conductivity_over_relaxation_time_1e18_per_ohm_m_s": {"300 K": [0.099, 0.92, 6.7, 28], "600 K": [0.37, 0.82, 5.9, 27], "900 K": [1.3, 1.4, 5.2, 26]}, "conductivity_over_relaxation_time_by_axis_1e18_per_ohm_m_s": {"best conducting": {"300 K": [0.22, 2.1, 15, 56], "600 K": [0.69, 1.8, 13, 55], "900 K": [2.2, 2.7, 11, 53]}, "second": {"300 K": [0.05, 0.46, 3.5, 22], "600 K": [0.31, 0.45, 3.2, 21], "900 K": [1.2, 1.1, 3.0, 20]}, "third": {"300 K": [0.026, 0.24, 1.8, 6.2], "600 K": [0.12, 0.23, 1.5, 6.2], "900 K": [0.41, 0.45, 1.3, 6.2]}}, "undoped_seebeck_coefficient_microvolt_per_K": {"300 K": 115, "600 K": 44, "900 K": 16}, "undoped_seebeck_coefficient_with_scattering_by_density_of_states_microvolt_per_K": {"300 K": 225, "600 K": 92, "900 K": 43}, "undoped_seebeck_coefficient_by_axis_microvolt_per_K": {"best conducting": {"300 K": 299, "600 K": 168, "900 K": 114}, "second": {"300 K": -263, "600 K": -196, "900 K": -168}, "third": {"300 K": 122, "600 K": 64, "900 K": 42}}, "undoped_conductivity_over_relaxation_time_1e18_per_ohm_m_s": {"300 K": 0.015, "600 K": 0.36, "900 K": 1.3}, "undoped_conductivity_over_relaxation_time_by_axis_1e18_per_ohm_m_s": {"best conducting": {"300 K": 0.026, "600 K": 0.62, "900 K": 2.2}, "second": {"300 K": 0.013, "600 K": 0.33, "900 K": 1.2}, "third": {"300 K": 0.0048, "600 K": 0.12, "900 K": 0.4}}, "undoped_carriers_of_each_sign_per_cm3": {"300 K": 9.2e+16, "600 K": 2.7e+18, "900 K": 1.2e+19}, "fermi_level_below_the_valence_band_top_eV": {"300 K": [-0.04, 0.03, 0.16, 0.47], "600 K": [-0.09, -0.03, 0.14, 0.46], "900 K": [-0.1, -0.07, 0.1, 0.44]}, "conductivity_mass_in_electron_masses": {"300 K": [0.29, 0.31, 0.42, 1.0], "600 K": [0.37, 0.38, 0.47, 1.0], "900 K": [0.47, 0.48, 0.55, 1.1]}, "seebeck_mass_in_electron_masses": {"300 K": [0.38, 0.39, 0.46, 0.66], "600 K": [0.43, 0.44, 0.49, 0.68], "900 K": [0.49, 0.49, 0.52, 0.71]}, "highest_power_factor_over_relaxation_time_1e10_W_per_m_K2_s": {"300 K": 3.3, "600 K": 8.7, "900 K": 14}, "doping_at_that_power_factor_per_cm3": {"300 K": 2e+19, "600 K": 7e+19, "900 K": 2e+20}, "seebeck_coefficient_at_that_power_factor_microvolt_per_K": {"300 K": 136, "600 K": 137, "900 K": 134}, "gap_of_these_bands_eV": 0.23}, "structure": {"cell": {"a": 8.304, "b": 4.259, "c": 10.095, "beta": 104.6}, "sites": [["Sr", "2e", 0.2146, 0.25, 0.2783], ["Au", "2e", 0.0831, 0.25, 0.591], ["Sc", "2e", 0.6816, 0.25, 0.1667], ["Te", "2e", 0.0863, 0.25, 0.8639], ["Te", "2e", 0.5697, 0.25, 0.8614], ["Te", "2e", 0.7131, 0.25, 0.4595]], "relaxed_in": "r²SCAN+rVV10", "starting_structure": "a calculated one from the Alexandria database"}, "ground_state": {"method": "r²SCAN+rVV10", "program": "dft", "energy_above_hull_meV_per_atom": 26, "magnetic_order": "none"}, "notes_on_the_results": {"notes": ["The undoped crystal's own electrons and holes change the coefficient by 10 μV/K or more up to 10¹⁹ per cm³ at 600 K and up to 10¹⁹ at 900 K, and the second set's often at heavier doping and lower temperature too. Those values hang on the gap, and on giving electrons and holes the same relaxation time. r²SCAN usually makes a gap too narrow. HSE06 gives these bands a gap of 0.57 eV.", "The bands have a gap of 0.23 eV, against a gap of 0.33 eV without spin–orbit coupling.", "Within 0.3 eV of their top, the valence bands have maxima at Γ (one valley).", "The sums count the calculated bands' states within 1.2 eV of the band edges, with BoltzTraP2's limit on the Fermi function's argument (fd._FD_XMAX) set to 60. For the second set, our script finds the mean squared velocity at each energy in bins of 0.005 meV, on up to eight randomly shifted k-meshes.", "BoltzTraP2 interpolated the bands from 441 k-points that symmetry leaves distinct, and misses further points near the edges by about 1 meV. The crystal's lattice planes lie up to 9.8 Å apart, so each k-point near a band edge was put on a line of 12 across the zone, at right angles to those planes. As a check, the sums were repeated with lines of half as many, and with a Fourier series that is smoother from one line to the next, and on a coarser mesh of the interpolated bands, each time with other random shifts. That changes the given tables of Seebeck coefficients and conductivities by 1% or less, with a coefficient's size taken as at least 86 μV/K and at most 500."]}, "run_times": {"this_property": ["r²SCAN single point, 2 runs (12 atoms): 17 s (30 k-points) and 35 s (120 k-points) on 4 vCPUs (AMD EPYC).", "r²SCAN single point with band energies (12 atoms, 60 k-points, bands at 120 k-points): 22 s on 16 vCPUs (AMD EPYC).", "r²SCAN single point with band energies, 2 runs (12 atoms, 60 k-points): 21 s (bands at 10 k-points) and 27 s (bands at 21 k-points) on 4 vCPUs (AMD EPYC).", "r²SCAN+SOC single point with band energies, 4 runs (12 atoms, 60 k-points): from 20 s (bands at 5 k-points) to 97 s (bands at 91 k-points) on 16 vCPUs, summing to 3.6 min.", "r²SCAN+SOC single point with band energies, 2 runs (12 atoms, 60 k-points, bands at 120 k-points): 60 s to 2.9 min each on 16 vCPUs (Intel Xeon).", "BoltzTraP2, band interpolation and Boltzmann transport, 4 runs (12 atoms, 8 bands): from 16 s to 38 s (both of those: 441 irreducible k-points) on 4 vCPUs (Intel Xeon), summing to 1.9 min.", "BoltzTraP2, band interpolation and search for valleys (12 atoms, 8 bands, 207 irreducible k-points): 7 s on 4 vCPUs (AMD EPYC).", "Together these used 2.3 vCPU-hours."]}}